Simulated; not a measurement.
{"formula": "TiMoGe", "space_group": "Pnma", "property": "plasma frequency and Fermi velocity", "method": {"name": "r²SCAN", "program": "The DFT code and BoltzTraP2 26.3.1", "known_error": "In our tests on 28 metals, its plasma frequencies missed the measured ones by 13% in the median and were mostly too high, most of all in the magnets Fe and FeSn, at 1.7 and 2.6 times the measured."}, "notes": ["BoltzTraP2 interpolated the bands from 500 irreducible k-points. The sums over the Fermi surface are at 300 K, without spin–orbit coupling. The plasma frequency is Drude's, unscreened. All electrons are taken to have one mean free path λ, which isn't calculated. Correlations that make electrons heavier are left out."], "values": {"plasma_frequency_eV": 3.16, "rms_fermi_velocity_1e5_m_per_s": 3.7, "resistivity_times_mean_free_path_1e-16_ohm_m2": 19.4, "lowest_plasma_frequency_eV": 2.83, "highest_plasma_frequency_eV": 3.37, "resistivity_times_mean_free_path_along_best_axis_1e-16_ohm_m2": 17.1, "resistivity_times_mean_free_path_along_worst_axis_1e-16_ohm_m2": 22.8}, "structure": {"cell": {"a": 6.779, "b": 3.399, "c": 8.214}, "sites": [["Ti", "4c", 0.0545, 0.25, 0.1684], ["Mo", "4c", 0.1323, 0.25, 0.5643], ["Ge", "4c", 0.2419, 0.25, 0.8617]], "relaxed_in": "r²SCAN", "starting_structure": "a calculated one from the Open Quantum Materials Database"}, "ground_state": {"method": "r²SCAN", "program": "dft", "energy_above_hull_meV_per_atom": 0, "magnetic_order": "none"}, "notes_on_the_results": {"notes": ["The plasma frequency is 3.37 eV along a, 3.26 along c and 2.83 along b, with a root mean square of 3.16. On their own k-mesh, these sums have 0.44 states per eV and atom at the Fermi level.", "The resistivity times λ is 17.1 × 10⁻¹⁶ Ω m² along a, 19.0 along c and 22.8 along b, with a harmonic mean of 19.4."]}, "run_times": {"this_property": ["r²SCAN single point with band energies, 5 runs (12 atoms, 240 k-points): from 9 s (bands at 84 k-points) to 16 s (bands at 500 k-points) on 16 vCPUs (AMD EPYC), summing to 66 s.", "BoltzTraP2, band interpolation and Boltzmann transport, 3 runs (12 atoms, 7 bands): from 3 s (84 irreducible k-points) to 4 s (500 irreducible k-points) on 4 vCPUs (AMD EPYC), summing to 10 s.", "Together these used 18 vCPU-minutes."]}}